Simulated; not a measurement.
{"material": "amorphous As₄₉Te₅₁", "nominal_atomic_percent": {"As": 49.0, "Te": 51.0}, "how_its_cells_were_made": "A learned potential (a NEP) cooled 6 melts of about 100 atoms (starting temperature 1200 K) at 0.7 K/ps, under 0.3 GPa, and another, PET-MAD, annealed them. VASP, in r²SCAN+rVV10 without spin, then relaxed each glass's atoms and volume at 0 K. The melts were cooled under a load, which was chosen to bring six trial glasses near their measured densities. So fast a quench leaves more disorder than a real glass has, and the composition may really crystallise or unmix.", "cell": "Number 2 of 6. One cell's values scatter about the glass's.", "atoms_in_the_cell": {"As": 50, "Te": 52}, "structure": {"method": "A learned potential's quench, last relaxed in r²SCAN+rVV10 by our DFT code.", "cubic_cell_side_angstrom": 14.791, "positions_angstrom": {"As": [[11.93, 3.34, 4.88], [8.32, 9.35, 0.97], [14.11, 14.29, 13.1], [4.11, 3.81, 13.43], [1.78, 11.22, 3.18], [14.69, 4.12, 14.57], [8.43, 6.1, 1.54], [5.25, 7.68, 1.15], [1.66, 12.35, 6.82], [3.94, 13.15, 7.53], [10.85, 2.1, 13.77], [2.95, 11.3, 9.74], [9.96, 2.53, 8.5], [14.35, 10.46, 11.27], [13.82, 12.71, 4.53], [0.24, 0.62, 1.97], [9.9, 0.03, 8.62], [4.29, 7.57, 13.69], [9.51, 11.48, 1.0], [1.27, 14.29, 14.75], [14.34, 6.63, 4.4], [11.05, 13.8, 10.65], [10.37, 5.17, 4.52], [3.11, 8.59, 1.94], [10.82, 10.84, 3.0], [14.1, 4.16, 3.96], [2.22, 9.98, 6.32], [12.64, 12.37, 2.34], [10.91, 5.69, 9.86], [2.32, 2.14, 12.95], [11.17, 14.47, 14.29], [2.01, 13.3, 4.5], [10.47, 4.72, 2.08], [2.21, 2.16, 2.22], [3.06, 7.65, 9.4], [10.42, 13.44, 6.61], [6.7, 1.23, 6.71], [1.75, 11.31, 11.94], [6.83, 8.97, 9.73], [4.72, 2.71, 7.57], [13.2, 4.57, 12.63], [1.63, 9.52, 8.67], [8.5, 2.93, 6.54], [4.16, 10.73, 2.63], [4.17, 3.5, 5.26], [9.2, 6.49, 11.47], [2.56, 1.73, 4.67], [8.77, 14.01, 13.72], [4.54, 5.5, 2.1], [9.53, 8.94, 11.78]], "Te": [[12.76, 7.5, 10.14], [0.52, 2.84, 5.91], [9.11, 2.48, 1.81], [4.88, 10.28, 6.23], [7.33, 14.73, 8.96], [13.89, 6.4, 0.85], [12.18, 3.56, 7.51], [0.12, 5.25, 10.79], [11.61, 8.6, 1.72], [7.3, 9.29, 3.41], [7.36, 4.72, 8.18], [8.02, 11.93, 4.47], [5.23, 7.85, 7.88], [6.26, 2.67, 3.79], [11.82, 7.41, 4.69], [9.21, 6.81, 8.11], [4.46, 4.6, 10.98], [9.06, 12.43, 11.64], [13.01, 11.82, 13.09], [3.93, 0.16, 1.96], [4.66, 13.1, 4.94], [12.62, 14.71, 5.85], [12.49, 2.24, 11.66], [14.05, 14.58, 8.67], [3.12, 6.77, 3.91], [1.19, 8.78, 12.5], [8.95, 0.09, 5.01], [10.32, 6.11, 13.8], [4.96, 10.27, 11.1], [0.91, 14.21, 11.04], [7.65, 4.22, 14.63], [2.18, 5.76, 7.72], [0.89, 11.81, 0.77], [13.23, 2.31, 1.0], [6.65, 10.45, 13.98], [6.82, 5.44, 3.69], [1.91, 3.03, 10.5], [10.59, 9.54, 9.39], [2.96, 0.8, 8.04], [8.58, 1.52, 12.46], [13.42, 10.56, 5.86], [7.52, 12.97, 2.0], [6.32, 6.32, 12.62], [3.93, 11.23, 0.03], [8.11, 10.71, 8.3], [11.15, 14.55, 2.14], [4.16, 0.3, 12.41], [11.81, 8.49, 13.4], [12.49, 12.27, 9.01], [5.59, 0.93, 14.66], [2.54, 5.69, 14.39], [14.44, 6.73, 7.09]]}}, "density": {"method": "The volume that VASP's r²SCAN+rVV10 gave after the learned potential's quench.", "known_error": "It was about 4% under the measured density in 32 chalcogenide glasses and films.", "g_per_cm3": 5.33}, "thermal_conductivity": {"method": "Calculated by the harmonic theory of Allen and Feldman, in r²SCAN+rVV10 without spin, by our plane-wave PAW DFT code. That relaxed the cell's atoms again at its volume, to 0.003 eV/Å, and found its force constants by perturbation theory, at 300 eV and Γ. They were interpolated to 4×4×4 wavevectors, with the long-ranged forces of the Born charges. A mode's diffusivity sums its couplings to the others by the heat flux, and we gave that sum's delta function a Gaussian's standard deviation of 0.31 meV, which is four spacings of the lower half of the modes. The modes have Bose–Einstein statistics, and the structure is frozen at every temperature. Anharmonicity, the long free paths of sound waves, any electrons' heat and a film's interfaces are left out.", "known_error": "It usually reads low, and it failed its check on changes. For about 35 chalcogenide glasses and films at room temperature, it gave a median of about 0.75 of the measured value, and 0.6 to 1.15 for eight in ten. Most bulk selenides read about 0.7, as did Ge₂Sb₂Te₅, the best-measured film, while one laboratory's films and two Te-rich glasses mostly read high. It followed the changes among bulk Ge–Ga–Se glasses, but among like tellurides it did worse than assuming none. Other temperatures are unchecked, and many such glasses soften or crystallise below 600 K.", "cautions": ["Some of these results are doubtful; see the notes after them."], "at_300_k_w_per_m_k": 0.141, "along_x_y_and_z_at_300_k_w_per_m_k": [0.151, 0.129, 0.143], "by_temperature_w_per_m_k": {"100 K": 0.132, "150 K": 0.137, "200 K": 0.139, "250 K": 0.14, "300 K": 0.141, "400 K": 0.141, "500 K": 0.142, "600 K": 0.142}, "notes_on_the_results": {"cautions": ["In this cell, some interpolated modes away from Γ are imaginary, and are left out."]}}, "dielectric_response": {"method": "Perturbation theory in r²SCAN+rVV10 by our DFT code, on one shifted k-point, with the ions' part from the harmonic modes at Γ. One soft mode can dominate that part in a cell.", "known_error": "These weren't checked against measurements, and defect levels in a quenched cell's gap can inflate them. In 99 chalcogenide cells the electronic constant was a median 6% above that of a method in VASP, and the static one 9%. In this cell, the program warned that the k-points may be too few for this response.", "electronic_dielectric_constant": 18.9, "static_dielectric_constant": 38.7, "mean_born_charges_e": {"As": 0.64, "Te": -0.61}}, "run_times": ["r²SCAN+rVV10 relaxation, perturbation theory with a field and Allen–Feldman sums in our DFT code (102 atoms): 3,749 s on 16 vCPUs (AMD EPYC)."]}